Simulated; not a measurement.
{"formula": "TlNiF3", "space_group": "P6_3/mmc", "property": "infrared spectrum", "method": {"name": "r²SCAN+U (U = 2.4 eV on Ni), from the harmonic vibrations at Γ and the Born charges, with those charges from Berry phases, and with the electronic permittivity in HSE06", "program": "dft", "known_error": "In our tests of r²SCAN on 200 measured infrared and Raman lines of 41 crystals, half of the frequencies were within 1.6% and nine in ten within 7%, soft ones worst, but no intensity was compared with a measurement; none of those tests was on a magnet."}, "notes": ["In our tests HSE06's electronic permittivity was 5% below the measured one in MnO, and 7 to 25% below PBEsol+U's in four oxides.", "By symmetry, the optical modes are 5A1g + 6E1g + 8E2g, seen in Raman spectra alone; 6A2u + 8E1u, seen in infrared spectra alone; and A1u + 2A2g + 6B1g + 2B1u + B2g + 6B2u + 7E2u, seen in neither.", "Only a few kinds of bond are examined in naming a mode's motion, so it may also stretch others.", "The lines are at their harmonic, transverse frequencies. Stability away from Γ wasn't calculated. Intensities are areas, averaged over directions and for a mole of the formula as it's written. A relative one has the largest as 100, and is null where symmetry forbids the line. Brackets give the direction of the field that is absorbed. Only the main shares of the kinetic energy are given.", "The values leave out spin–orbit coupling.", "The remaining notes are on the crystal's structure and ground state.", "In our tests on five chlorides and bromides, the gap in r²SCAN with a U was up to 1.5 eV too narrow. We have tested no fluoride, whose gap may be several eV too narrow.", "r²SCAN+U can choose the wrong magnetic order, or give one to a crystal that really has none."], "caution": "Some of these results are doubtful; see the notes after them.", "values": {"infrared_active_lines": 14, "strongest_line_cm-1": 406, "its_intensity_km_per_mol": 322, "total_intensity_km_per_mol": 1209, "highest_polar_longitudinal_frequency_cm-1": 479, "lines": [{"frequency_cm-1": 38, "symmetry": "E2g", "relative_intensity": null, "raman_active": true, "kinetic_energy": "Tl 93%"}, {"frequency_cm-1": 39, "symmetry": "E2u", "relative_intensity": null, "raman_active": false, "kinetic_energy": "Tl 83%"}, {"frequency_cm-1": 48, "symmetry": "B1g", "relative_intensity": null, "raman_active": false, "kinetic_energy": "Tl 100%"}, {"frequency_cm-1": 51, "symmetry": "A2u (∥ c)", "relative_intensity": 2, "raman_active": false, "kinetic_energy": "Tl 88%"}, {"frequency_cm-1": 51, "symmetry": "E1g", "relative_intensity": null, "raman_active": true, "kinetic_energy": "Tl 96%"}, {"frequency_cm-1": 54, "symmetry": "E1u (⊥ c)", "relative_intensity": 0, "raman_active": false, "kinetic_energy": "Tl 98%"}, {"frequency_cm-1": 54, "symmetry": "A1g", "relative_intensity": null, "raman_active": true, "kinetic_energy": "Tl 99%"}, {"frequency_cm-1": 56, "symmetry": "B2u", "relative_intensity": null, "raman_active": false, "kinetic_energy": "Tl 98%"}, {"frequency_cm-1": 57, "symmetry": "E2g", "relative_intensity": null, "raman_active": true, "kinetic_energy": "Tl 100%"}, {"frequency_cm-1": 60, "symmetry": "B1g", "relative_intensity": null, "raman_active": false, "kinetic_energy": "Tl 99%"}, {"frequency_cm-1": 66, "symmetry": "A2u (∥ c)", "relative_intensity": 13, "raman_active": false, "kinetic_energy": "Tl 47%, F 28%, Ni 25%"}, {"frequency_cm-1": 76, "symmetry": "E1u (⊥ c)", "relative_intensity": 38, "raman_active": false, "kinetic_energy": "Tl 38%, F 35%, Ni 27%"}, {"frequency_cm-1": 86, "symmetry": "E2u", "relative_intensity": null, "raman_active": false, "kinetic_energy": "F 48%, Ni 35%, Tl 17%"}, {"frequency_cm-1": 98, "symmetry": "E1g", "relative_intensity": null, "raman_active": true, "kinetic_energy": "F 86%"}, {"frequency_cm-1": 101, "symmetry": "A2g", "relative_intensity": null, "raman_active": false, "kinetic_energy": "F 100%"}, {"frequency_cm-1": 104, "symmetry": "E2g", "relative_intensity": null, "raman_active": true, "kinetic_energy": "F 78%, Ni 16%"}, {"frequency_cm-1": 126, "symmetry": "B2g", "relative_intensity": null, "raman_active": false, "kinetic_energy": "F 100%"}, {"frequency_cm-1": 127, "symmetry": "E2g", "relative_intensity": null, "raman_active": true, "kinetic_energy": "F 77%, Ni 21%"}, {"frequency_cm-1": 131, "symmetry": "B1u", "relative_intensity": null, "raman_active": false, "kinetic_energy": "F 100%"}, {"frequency_cm-1": 135, "symmetry": "B1g", "relative_intensity": null, "raman_active": false, "kinetic_energy": "Ni 69%, F 31%"}, {"frequency_cm-1": 145, "symmetry": "B2u", "relative_intensity": null, "raman_active": false, "kinetic_energy": "Ni 62%, F 38%"}, {"frequency_cm-1": 152, "symmetry": "E1u (⊥ c)", "relative_intensity": 2, "raman_active": false, "kinetic_energy": "F 88%"}, {"frequency_cm-1": 165, "symmetry": "A2g", "relative_intensity": null, "raman_active": false, "kinetic_energy": "F 100%"}, {"frequency_cm-1": 176, "symmetry": "A1u", "relative_intensity": null, "raman_active": false, "kinetic_energy": "F 100%"}, {"frequency_cm-1": 177, "symmetry": "E1u (⊥ c)", "relative_intensity": 4, "raman_active": false, "kinetic_energy": "F 98%"}, {"frequency_cm-1": 180, "symmetry": "E2u", "relative_intensity": null, "raman_active": false, "kinetic_energy": "F 100%"}, {"frequency_cm-1": 188, "symmetry": "B1u", "relative_intensity": null, "raman_active": false, "kinetic_energy": "F 100%"}, {"frequency_cm-1": 193, "symmetry": "E1g", "relative_intensity": null, "raman_active": true, "kinetic_energy": "F 57%, Ni 42%"}, {"frequency_cm-1": 195, "symmetry": "E2g", "relative_intensity": null, "raman_active": true, "kinetic_energy": "F 100%"}, {"frequency_cm-1": 199, "symmetry": "E1g", "relative_intensity": null, "raman_active": true, "kinetic_energy": "F 77%, Ni 23%"}, {"frequency_cm-1": 200, "symmetry": "A2u (∥ c)", "relative_intensity": 19, "raman_active": false, "kinetic_energy": "F 66%, Ni 34%"}, {"frequency_cm-1": 200, "symmetry": "E2u", "relative_intensity": null, "raman_active": false, "kinetic_energy": "F 60%, Ni 40%"}, {"frequency_cm-1": 208, "symmetry": "B1g", "relative_intensity": null, "raman_active": false, "kinetic_energy": "F 98%"}, {"frequency_cm-1": 212, "symmetry": "A1g", "relative_intensity": null, "raman_active": true, "kinetic_energy": "F 82%, Ni 18%"}, {"frequency_cm-1": 225, "symmetry": "E1u (⊥ c)", "relative_intensity": 87, "raman_active": false, "kinetic_energy": "F 55%, Ni 45%"}, {"frequency_cm-1": 230, "symmetry": "A2u (∥ c)", "relative_intensity": 23, "raman_active": false, "kinetic_energy": "Ni 76%, F 23%"}, {"frequency_cm-1": 236, "symmetry": "E2u", "relative_intensity": null, "raman_active": false, "kinetic_energy": "Ni 58%, F 42%"}, {"frequency_cm-1": 242, "symmetry": "E2g", "relative_intensity": null, "raman_active": true, "kinetic_energy": "F 70%, Ni 29%"}, {"frequency_cm-1": 252, "symmetry": "E1u (⊥ c)", "relative_intensity": 4, "raman_active": false, "kinetic_energy": "Ni 52%, F 48%"}, {"frequency_cm-1": 263, "symmetry": "E1g", "relative_intensity": null, "raman_active": true, "kinetic_energy": "F 91%", "motion": "stretches Ni–F"}, {"frequency_cm-1": 270, "symmetry": "A1g", "relative_intensity": null, "raman_active": true, "kinetic_energy": "Ni 64%, F 35%"}, {"frequency_cm-1": 271, "symmetry": "B2u", "relative_intensity": null, "raman_active": false, "kinetic_energy": "F 52%, Ni 48%"}, {"frequency_cm-1": 274, "symmetry": "E2u", "relative_intensity": null, "raman_active": false, "kinetic_energy": "F 58%, Ni 42%", "motion": "stretches Ni–F"}, {"frequency_cm-1": 275, "symmetry": "B2u", "relative_intensity": null, "raman_active": false, "kinetic_energy": "Ni 59%, F 40%"}, {"frequency_cm-1": 330, "symmetry": "E2g", "relative_intensity": null, "raman_active": true, "kinetic_energy": "F 94%", "motion": "stretches Ni–F"}, {"frequency_cm-1": 342, "symmetry": "E1u (⊥ c)", "relative_intensity": 13, "raman_active": false, "kinetic_energy": "F 76%, Ni 24%", "motion": "stretches Ni–F"}, {"frequency_cm-1": 348, "symmetry": "A2u (∥ c)", "relative_intensity": 56, "raman_active": false, "kinetic_energy": "F 67%, Ni 33%", "motion": "stretches Ni–F"}, {"frequency_cm-1": 372, "symmetry": "E1g", "relative_intensity": null, "raman_active": true, "kinetic_energy": "F 86%", "motion": "stretches Ni–F"}, {"frequency_cm-1": 379, "symmetry": "E2g", "relative_intensity": null, "raman_active": true, "kinetic_energy": "F 77%, Ni 23%", "motion": "stretches Ni–F"}, {"frequency_cm-1": 405, "symmetry": "E2u", "relative_intensity": null, "raman_active": false, "kinetic_energy": "F 84%, Ni 16%", "motion": "stretches Ni–F"}, {"frequency_cm-1": 406, "symmetry": "E1u (⊥ c)", "relative_intensity": 100, "raman_active": false, "kinetic_energy": "F 82%, Ni 18%", "motion": "stretches Ni–F"}, {"frequency_cm-1": 406, "symmetry": "B1g", "relative_intensity": null, "raman_active": false, "kinetic_energy": "F 74%, Ni 25%", "motion": "stretches Ni–F"}, {"frequency_cm-1": 421, "symmetry": "A1g", "relative_intensity": null, "raman_active": true, "kinetic_energy": "F 88%", "motion": "stretches Ni–F"}, {"frequency_cm-1": 423, "symmetry": "B2u", "relative_intensity": null, "raman_active": false, "kinetic_energy": "F 82%, Ni 18%", "motion": "stretches Ni–F"}, {"frequency_cm-1": 455, "symmetry": "A2u (∥ c)", "relative_intensity": 12, "raman_active": false, "kinetic_energy": "F 92%", "motion": "stretches Ni–F"}, {"frequency_cm-1": 486, "symmetry": "B2u", "relative_intensity": null, "raman_active": false, "kinetic_energy": "F 86%", "motion": "stretches Ni–F"}, {"frequency_cm-1": 501, "symmetry": "B1g", "relative_intensity": null, "raman_active": false, "kinetic_energy": "F 96%", "motion": "stretches Ni–F"}, {"frequency_cm-1": 508, "symmetry": "A1g", "relative_intensity": null, "raman_active": true, "kinetic_energy": "F 94%", "motion": "stretches Ni–F"}]}, "structure": {"cell": {"a": 5.857, "c": 14.327}, "sites": [["Tl", "2b", 0, 0, 0.25], ["Tl", "4f", "1/3", "2/3", 0.0949], ["Ni", "2a", 0, 0, 0], ["Ni", "4f", "1/3", "2/3", 0.6545], ["F", "6h", 0.5183, 0.0366, 0.25], ["F", "12k", 0.1658, 0.3316, 0.5794]], "relaxed_in": "r²SCAN+U (U = 2.4 eV on Ni)", "starting_structure": "a calculated one from the Materials Cloud three-dimensional crystals database, as copied in the data set Massive Atomic Diversity"}, "ground_state": {"method": "r²SCAN+U", "program": "dft", "energy_above_hull_meV_per_atom": 0, "magnetic_order": "ferrimagnetic"}, "notes_on_the_results": {"notes": ["The second strongest line, at 225 cm⁻¹, is 87% as strong as the strongest, so a small error could make them change places.", "The Born charges, as means over directions and each element's atoms, are 1.88 for Tl, 2.28 for Ni and −1.39 for F."]}, "run_times": {"this_property": ["r²SCAN+U finite-difference Γ-point phonons with their ground state (30 atoms, 32 k-points, spin-polarised): 3.9 min on 16 vCPUs (AMD EPYC).", "r²SCAN+U single point with Berry-phase polarisation, 2 runs (30 atoms, 32 k-points, spin-polarised): 37 to 46 s each on 4 vCPUs (AMD EPYC).", "r²SCAN+U single point with Berry-phase polarisation, 13 runs (30 atoms, 32 k-points, spin-polarised): 18 to 37 s each on 16 vCPUs, summing to 5.4 min.", "HSE06 single point (30 atoms, 9 k-points, spin-polarised): 26 s on 16 vCPUs (AMD EPYC).", "HSE06 DFPT permittivity and Born charges with their ground state (30 atoms, 9 k-points, further k-points of its own for the field's response, spin-polarised): 4.7 min on 32 vCPUs (AMD EPYC).", "Together these used 5.2 vCPU-hours."]}}